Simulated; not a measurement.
{"formula": "Ba5Mn3O12F", "space_group": "P6_3/m", "property": "orbital make-up of the electronic states", "method": {"name": "r²SCAN+U (U = 1.7 eV on Mn), with Löwdin's projections of the states", "program": "our DFT code", "known_error": "In our tests on eleven compounds of Cr to Ni, VASP's U, which acts on other orbitals than our DFT code's, gave the d states 1 to 9 points more of the valence edge, in one made the lowest empty state another band's, and moved the d states' centre up by up to 0.4 eV and the anion's p down by up to 0.6 in the five where those were compared, while another choice of orbitals often changes a share by 10 to 60% of itself."}, "notes": ["Our DFT code projects the states on free atoms' orbitals, made orthogonal by Löwdin's method, and our own script averages over energy, so counts and shares are approximate.", "A shell's centre is the mean energy of the middle 80% of its filled states, over all its element's atoms, and its marks are the means around their 10% and 90% points. Its count includes its share of the bonds, so a formally empty shell has one too.", "What a shell has below the lowest energy that is counted, as in the 2s bands of N, O and F, is left out, so its count can be short.", "Energies are from the valence-band top, and states are counted down to −12 eV, or −17 for Ba 5p. A shell may have gaps between its marks, so its centre is a mean and needn't be a level. Weight in a distant band can pull a mark far out, and the centre too.", "The U lowers the filled states of the shell that it acts on and raises the empty ones, so these figures depend on its size.", "The shares of the highest filled and the lowest empty state are means over any states that are degenerate with them. Those within 0.3 eV can differ, since a flatter band nearby can outweigh that state.", "The rest of the states lies in shells that aren't named, such as most elements' outer s, or in no orbital, as between the atoms. Most metals' empty p shells aren't projected on, so their neighbours' counts and shares take in part of that weight.", "The empty d shell of Ba is projected on for the shares, and not for the counts.", "The d shell of Ba is wide enough to take in part of the neighbours' states, so its weight in the filled states can be too high.", "These states are calculated without spin–orbit coupling, which would split Ba 5p.", "The remaining notes are on the crystal's structure and ground state.", "In our tests on oxides, the gap in r²SCAN with a U missed measured ones by 0.5 eV on average, and was about as often too wide as too narrow.", "r²SCAN+U can choose the wrong magnetic order, or give one to a crystal that really has none."], "caution": "The crystal's structure or ground state is in some doubt; see the notes after the results.", "structure": {"cell": {"a": 10.369, "c": 7.874}, "sites": [["Ba", "4f", "1/3", "2/3", 0.0013], ["Ba", "6h", 0.2566, 0.0166, 0.25], ["Mn", "6h", 0.0335, 0.6325, 0.25], ["O", "6h", 0.1248, 0.5351, 0.25], ["O", "6h", 0.4811, 0.3276, 0.25], ["O", "12i", 0.0919, 0.7449, 0.0781], ["F", "2a", 0, 0, 0.25]], "relaxed_in": "r²SCAN+U (U = 1.7 eV on Mn)", "starting_structure": "a calculated one from the Materials Project"}, "values": {"filled_shells": {"Ba 5p": {"electrons_per_atom": 5.9, "centre_eV": -11.06, "lower_mark_eV": -11.3, "upper_mark_eV": -10.1}, "Mn 3d": {"electrons_per_atom": 4.8, "centre_eV": -4.29, "lower_mark_eV": -5.5, "upper_mark_eV": -0.9}, "O 2p": {"electrons_per_atom": 5.0, "centre_eV": -2.86, "lower_mark_eV": -4.7, "upper_mark_eV": -1.2}, "F 2p": {"electrons_per_atom": 5.8, "centre_eV": -3.5, "lower_mark_eV": -3.9, "upper_mark_eV": -3.1}}, "shares_within_0.3_eV_of_the_valence_band_top_percent": {"O 2p": 60, "Mn 3d": 33, "Ba 5d": 3, "the rest": 3}, "shares_within_0.3_eV_of_the_conduction_band_bottom_percent": {"Mn 3d": 49, "O 2p": 41, "Ba 5d": 4, "the rest": 6}, "shares_of_the_highest_filled_state_percent": {"O 2p": 64, "Mn 3d": 31, "Ba 5d": 2, "the rest": 3}, "shares_of_the_lowest_empty_state_percent": {"Mn 3d": 51, "O 2p": 37, "Ba 5d": 5, "the rest": 7}, "other_spins_edge_below_the_valence_band_top_eV": 0.03, "other_spins_edge_above_the_conduction_band_bottom_eV": 0.06, "top_and_bottom_have_opposite_spins": false}, "ground_state": {"method": "r²SCAN+U", "program": "our DFT code", "energy_above_hull_meV_per_atom": 0, "magnetic_order": "ferrimagnetic", "kind_of_order_is_decided_in_this_method": false}, "notes_on_the_results": {"notes": ["The highest energy at which Ba 5p holds most of the states is −10.77 eV, and the next band begins 5.15 eV above that.", "The remaining notes are on the crystal's structure and ground state.", "The magnetic order is undecided, since the lowest states are too close to rank with confidence.", "The electrons with a U may settle in several states, and this is the lowest that a search found in this cell."]}, "run_times": {"this_property": ["Our DFT code, r²SCAN+U single point with density of states, 2 runs (42 atoms, 36 k-points, 7×7×7 k-mesh for the density of states, spin-polarised): 14 to 15 min each on 16 vCPUs (AMD EPYC).", "Of these, the runs added for the analysis of the shells (methods run: r²SCAN+U) used 3.6 vCPU-hours.", "Of these, the runs added for the analysis of the band edges (methods run: r²SCAN+U) used 4.1 vCPU-hours.", "A calculation may also rest on runs that weren't added for it."]}}